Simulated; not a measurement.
{"formula": "KTlO2", "space_group": "R-3m", "property": "self-trapping of a carrier as a small polaron", "of": {"carrier": "electron"}, "method": {"name": "r²SCAN supercell at one k-point, searched from several distortions in PBEsol, with the carrier's self-interaction avoided by taking its energy from an orbital of the distorted, neutral cell and its forces from a run with a twentieth of it", "program": "VASP 6.6.1, with our DFT code for the permittivities", "known_error": "In 34 cases in oxides and halides, of which only three were free holes, it agreed with measurement on whether a carrier traps itself."}, "notes": ["A starting distortion around a single atom was calculated for Tl and K, and for no other element.", "The values leave out spin–orbit coupling.", "The remaining notes are on the crystal's structure and ground state.", "The gap in r²SCAN is typically 20 to 30% too narrow, by our tests."], "values": {"trapping_energy_eV": 0.0}, "structure": {"cell": {"a": 3.449, "c": 18.302}, "sites": [["K", "3a", 0, 0, 0], ["Tl", "3b", 0, 0, 0.5], ["O", "6c", 0, 0, 0.232]], "relaxed_in": "r²SCAN", "starting_structure": "a calculated one from the Materials Project"}, "ground_state": {"method": "r²SCAN", "program": "our DFT code", "energy_above_hull_meV_per_atom": 0, "magnetic_order": "none"}, "notes_on_the_results": {"notes": ["The supercell has 64 atoms, and its images lie 10.0 Å apart. In that cell, at one mean-value k-point, away from Γ, VASP relaxed three starting distortions with PBEsol, in which none bound the electron, and then the likeliest of them with r²SCAN. In r²SCAN, at that k-point, the undistorted cell's lowest empty orbital is 52% on O, 31% on Tl and 18% on K, counting only what lies within spheres about the atoms, which would miss much of it if it is s-like.", "No self-trapped electron was found. From the likeliest starting structure it spread too far to count as localised in both functionals, even when the forces that it exerts on the atoms were artificially increased. So the trapping energy is given as 0. A large polaron, wider than the cell, isn't ruled out."]}, "run_times": {"this_property": ["Our DFT code, r²SCAN single point (4 atoms, 196 k-points): 5 s on 4 vCPUs (AMD EPYC).", "Our DFT code, r²SCAN DFPT Γ-point phonons, permittivity and Born charges with their ground state (4 atoms, 432 k-points, further k-points of its own for the field's response): 13 s on 16 vCPUs (AMD EPYC).", "pydefect, finite-size charge corrections, 2 runs: 2 s each on 4 vCPUs (Intel Xeon)."]}}